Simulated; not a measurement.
{"formula": "Sc5MgAg3", "space_group": "P6_3/mcm", "property": "magnetic ground state among collinear orders", "method": {"name": "r²SCAN", "program": "dft", "known_error": "On metals with no moment on V to Ni or in an f shell in our tests, it told rightly whether a magnet has a net moment or is an antiferromagnet in 4 of 7, gave moments to 7 of 18 that have no magnetic order, and made weak magnets' moments several times too large. Its competing phases and elements may have used any of our builds. Put on one zero, their energies agreed within 0.13 meV per atom in nine of ten, but about one magnetic run in fifty ended in another state."}, "notes": ["The moments are spins alone, and a site's is that within a sphere whose radius is about 0.4 of its atom's shortest bond.", "A label such as Sc1 counts that element's sites, in the structure's order.", "The polarisation is averaged over about 0.1 eV."], "caution": "Some of these results are doubtful; see the notes after them.", "structure": {"cell": {"a": 8.466, "c": 6.159}, "sites": [["Sc", "4d", "1/3", "2/3", 0], ["Sc", "6g", 0.3288, 0, 0.25], ["Mg", "2b", 0, 0, 0], ["Ag", "6g", 0.6573, 0, 0.25]], "relaxed_in": "r²SCAN", "starting_structure": "a calculated one from the Alexandria database"}, "values": {"magnetic_order": "ferromagnetic", "kind_of_order_is_decided_in_this_method": false, "net_moment_μB_per_formula_unit": 0.75, "magnetisation_T": 0.046, "site_moments_μB": {"Sc1": 0.12, "Sc2": 0.05}, "spin_polarisation_at_fermi_level_percent": 31, "list_of_orders": [{"order": "parallel spins", "energy_meV_per_magnetic_atom": 0}, {"order": "no moments", "energy_meV_per_magnetic_atom": 4.1}]}, "ground_state": {"method": "r²SCAN", "program": "dft", "energy_above_hull_meV_per_atom": 63}, "notes_on_the_results": {"notes": ["By their coarse meshes of k-points, the list's energies can be several meV off.", "The magnetic order is undecided, since the lowest states are too close to rank with confidence. One of them has no moments, and the values are for another. DFT often gives a metal weak moments that the real one lacks, so this one's may not be real.", "This is the lowest state found from 14 collinear starts. The list's distances and energies, per magnetic atom, are from rougher runs with fewer k-points, on the structure relaxed from parallel spins. With the two compared states relaxed and with the full k-points, the best other state lies 1.5 meV per magnetic atom higher. The atoms that count as magnetic here are 2/5 of the Sc."]}}